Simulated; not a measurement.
{"formula": "NpB2", "space_group": "P6/mmm", "property": "optical response and colour of a metal", "method": {"name": "r²SCAN", "program": "dft", "known_error": "In our tests on 21 metals, its reflectance near 633 nm missed the measured one by 4 percentage points in the median, but by 19 to 28 in copper, TiN and AuAl₂, and in an earlier test by 38 in VN."}, "notes": ["The spectrum is that of independent particles, without local fields or spin–orbit coupling. The free electrons' damping isn't calculated, but taken as 0.1 eV. The transitions between bands are smeared by 0.1 eV, and their lifetimes, which would smooth peaks and dips, are left out.", "A reflectance is a flat surface's at normal incidence, and the colour is that of its mirror reflection in daylight. They and ε are means over polarisations. The film is free-standing and has that mean ε, and the sunlight is AM1.5G. The sphere is far smaller than the wavelength, and a value for a range is a mean over photon energy.", "These are the figures of the magnetic order that is given, and can change much with that order. The plasma energy and colour can be far off if the moments are false. Correlation, which makes the electrons of a narrow f band heavier, is left out, so the real plasma energies are probably lower. r²SCAN misplaces the f levels of Np, so the transitions from or to them are unreliable.", "The lowest plasmon is taken as the first energy at which ε₁ rises through zero with an ε₂ under 2, or under 5 if that zero is sharp. The strongest peak of energy loss can lie far higher. Over 8 eV ε₁ often grazes zero, so the plasmon can be many eV wide, and another zero could have counted. Its energy hasn't been tested against measurement.", "The remaining notes are on the crystal's structure and ground state.", "A partly filled 5f shell has several states in r²SCAN, and a calculation can end in one that is up to 0.1 eV per atom above the lowest, with another gap and another ranking of the magnetic orders. In our tests, r²SCAN's volumes for metals with moments on uranium, plutonium or americium ran from 6% too small to 15% too large.", "The ground state's moments on neptunium are the spins alone, without the orbital moments that spin–orbit coupling brings. The real moments on neptunium, and their order, may be quite different, and in many such metals they vanish.", "DFT can miss strong correlation in the 5f bands of neptunium, so the real states at the Fermi level may be quite different.", "r²SCAN can give a metal moments that are too large, or that the real one lacks, and can choose the wrong order."], "values": {"unscreened_plasma_energy_of_free_electrons_eV": 4.23, "least_unscreened_plasma_energy_over_polarisations_eV": 4.02, "polarisation_of_plasmon_and_onset": "along c", "lowest_plasmon_eV": 18.43, "interband_onset_eV": null, "reflectance_percent": {"450 nm": 55, "550 nm": 55, "633 nm": 59, "650 nm": 58}, "permittivity_at_633_nm": {"ε1": 1.0, "ε2": 27}, "interband_ε2": {"0.5 eV": 53, "0.75 eV": 38, "1 eV": 36, "1.25 eV": 35, "1.5 eV": 27, "2 eV": 26, "3 eV": 15, "5 eV": 8.3}, "colour_CIELAB": {"L*": 80, "a*": 1, "b*": 1, "C*": 2}, "sunlight_absorbed_by_an_opaque_piece_percent": 41, "daylight_through_a_10_nm_film_percent": 20, "width_of_hyperbolic_range_eV": 0.0, "absorption_of_a_small_sphere_in_water_um2_per_um3": {"400 to 700 nm": 14, "700 to 1350 nm": 4.4}, "mean_interband_ε2_from_800_to_2500_nm": 36}, "structure": {"cell": {"a": 3.155, "c": 4.028}, "sites": [["Np", "1a", 0, 0, 0], ["B", "2d", "1/3", "2/3", 0.5]], "relaxed_in": "r²SCAN", "starting_structure": "a measured one from the Crystallography Open Database"}, "ground_state": {"method": "r²SCAN", "program": "dft", "energy_above_hull_meV_per_atom": 0, "magnetic_order": "ferromagnetic"}, "notes_on_the_results": {"notes": ["The free electrons' plasma energy is 4.23 eV (4.0 across c and 4.6 along c). The plasmon is given for light polarised along c, where the crystal conducts best. That polarisation's ε₁ first rises through zero at 4.03 eV, but with an ε₂ of 5.8 that is too damped to count as a plasmon. The lowest zero that is sharp, or has little loss, is the plasmon at 18.43 eV.", "For light polarised along c, the ε₂ of the transitions between bands is already over 1 at 0.3 eV, the lowest energy that is looked at, so no onset is given. A clear window, in which it stays under 1 just above the plasmon, is looked for only where the plasmon lies under 5 eV.", "At 633 nm, by axis, ε is 4.1 + 30i across c and −5.2 + 20i along c.", "The absorption of a small sphere of it in water has no strong, clear peak between 0.5 and 5 eV, but rises to 52 μm² per μm³ by 5 eV. The sphere's plasmon needs ε₁ near −3.5 and a small ε₂.", "From 4.04 eV to 7.10 eV, ε₁ is negative for one polarisation and positive for another, and that is the widest of several such stretches. But to count as hyperbolic it has to be larger in size than ε₂ in both, and no such range is 0.05 eV wide. Within that stretch it comes nearest at 5.40 eV, where ε is −1.4 + 8.6i across c and 2.3 + 4.9i along c."]}, "run_times": {"this_property": ["r²SCAN single point with independent-particle optics (3 atoms, 7,344 k-points, 25 empty bands, spin-polarised): 12 min on 4 vCPUs (AMD EPYC)."]}}